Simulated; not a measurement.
{"formula": "Li2MnSnS4", "space_group": "Pc", "property": "infrared spectrum", "method": {"name": "r²SCAN, from the harmonic vibrations at Γ and the Born charges, with those charges from Berry phases, and with the electronic permittivity in HSE06", "program": "dft", "known_error": "In our tests of r²SCAN on 200 measured infrared and Raman lines of 41 crystals, half of the frequencies were within 1.6% and nine in ten within 7%, soft ones worst, but no intensity was compared with a measurement; none of those tests was on a magnet."}, "notes": ["By symmetry, the optical modes are 22A′ + 23A″, seen in both Raman and infrared spectra.", "Only a few kinds of bond are examined in naming a mode's motion, so it may also stretch others.", "The lines are at their harmonic, transverse frequencies. Stability away from Γ wasn't calculated. Intensities are areas, averaged over directions and for a mole of the formula as it's written. A relative one has the largest as 100. Brackets give the direction of the field that is absorbed. Only the main shares of the kinetic energy are given.", "The values leave out spin–orbit coupling.", "The remaining notes are on the crystal's structure and ground state.", "r²SCAN can choose the wrong magnetic order, or give one to a crystal that really has none."], "caution": "Some of these results are doubtful; see the notes after them.", "values": {"infrared_active_lines": 45, "strongest_line_cm-1": 340, "its_intensity_km_per_mol": 381, "total_intensity_km_per_mol": 2562, "highest_polar_longitudinal_frequency_cm-1": 416, "lines": [{"frequency_cm-1": 62, "symmetry": "A″ (∥ b)", "relative_intensity": 0, "raman_active": true, "kinetic_energy": "Sn 60%, S 35%"}, {"frequency_cm-1": 64, "symmetry": "A′ (⊥ b)", "relative_intensity": 0, "raman_active": true, "kinetic_energy": "Sn 48%, S 30%, Mn 20%"}, {"frequency_cm-1": 71, "symmetry": "A″ (∥ b)", "relative_intensity": 0, "raman_active": true, "kinetic_energy": "S 42%, Mn 40%"}, {"frequency_cm-1": 77, "symmetry": "A″ (∥ b)", "relative_intensity": 0, "raman_active": true, "kinetic_energy": "Sn 46%, S 29%, Mn 23%"}, {"frequency_cm-1": 98, "symmetry": "A′ (⊥ b)", "relative_intensity": 0, "raman_active": true, "kinetic_energy": "S 40%, Mn 37%, Sn 18%"}, {"frequency_cm-1": 104, "symmetry": "A″ (∥ b)", "relative_intensity": 0, "raman_active": true, "kinetic_energy": "Mn 44%, S 41%"}, {"frequency_cm-1": 104, "symmetry": "A′ (⊥ b)", "relative_intensity": 0, "raman_active": true, "kinetic_energy": "S 47%, Sn 24%, Mn 21%"}, {"frequency_cm-1": 116, "symmetry": "A′ (⊥ b)", "relative_intensity": 0, "raman_active": true, "kinetic_energy": "S 64%, Mn 19%"}, {"frequency_cm-1": 120, "symmetry": "A″ (∥ b)", "relative_intensity": 2, "raman_active": true, "kinetic_energy": "S 73%"}, {"frequency_cm-1": 122, "symmetry": "A′ (⊥ b)", "relative_intensity": 0, "raman_active": true, "kinetic_energy": "Mn 46%, S 27%, Sn 23%"}, {"frequency_cm-1": 133, "symmetry": "A″ (∥ b)", "relative_intensity": 0, "raman_active": true, "kinetic_energy": "Mn 35%, S 33%, Sn 26%"}, {"frequency_cm-1": 139, "symmetry": "A′ (⊥ b)", "relative_intensity": 8, "raman_active": true, "kinetic_energy": "S 59%, Sn 20%"}, {"frequency_cm-1": 140, "symmetry": "A″ (∥ b)", "relative_intensity": 5, "raman_active": true, "kinetic_energy": "S 66%, Sn 20%"}, {"frequency_cm-1": 148, "symmetry": "A′ (⊥ b)", "relative_intensity": 2, "raman_active": true, "kinetic_energy": "S 70%"}, {"frequency_cm-1": 158, "symmetry": "A″ (∥ b)", "relative_intensity": 0, "raman_active": true, "kinetic_energy": "S 79%"}, {"frequency_cm-1": 170, "symmetry": "A″ (∥ b)", "relative_intensity": 1, "raman_active": true, "kinetic_energy": "S 76%"}, {"frequency_cm-1": 189, "symmetry": "A′ (⊥ b)", "relative_intensity": 0, "raman_active": true, "kinetic_energy": "S 96%"}, {"frequency_cm-1": 234, "symmetry": "A″ (∥ b)", "relative_intensity": 0, "raman_active": true, "kinetic_energy": "S 83%"}, {"frequency_cm-1": 239, "symmetry": "A′ (⊥ b)", "relative_intensity": 1, "raman_active": true, "kinetic_energy": "S 97%"}, {"frequency_cm-1": 258, "symmetry": "A″ (∥ b)", "relative_intensity": 3, "raman_active": true, "kinetic_energy": "S 59%, Mn 34%", "motion": "stretches Mn–S"}, {"frequency_cm-1": 265, "symmetry": "A′ (⊥ b)", "relative_intensity": 29, "raman_active": true, "kinetic_energy": "S 52%, Mn 35%", "motion": "stretches Mn–S"}, {"frequency_cm-1": 270, "symmetry": "A′ (⊥ b)", "relative_intensity": 12, "raman_active": true, "kinetic_energy": "S 50%, Mn 35%", "motion": "stretches Mn–S"}, {"frequency_cm-1": 279, "symmetry": "A′ (⊥ b)", "relative_intensity": 25, "raman_active": true, "kinetic_energy": "S 56%, Mn 31%", "motion": "stretches Mn–S"}, {"frequency_cm-1": 280, "symmetry": "A″ (∥ b)", "relative_intensity": 16, "raman_active": true, "kinetic_energy": "S 63%, Mn 34%", "motion": "stretches Mn–S"}, {"frequency_cm-1": 290, "symmetry": "A″ (∥ b)", "relative_intensity": 18, "raman_active": true, "kinetic_energy": "S 66%, Mn 28%", "motion": "stretches Mn–S"}, {"frequency_cm-1": 318, "symmetry": "A′ (⊥ b)", "relative_intensity": 37, "raman_active": true, "kinetic_energy": "Li 86%"}, {"frequency_cm-1": 322, "symmetry": "A″ (∥ b)", "relative_intensity": 0, "raman_active": true, "kinetic_energy": "Li 84%"}, {"frequency_cm-1": 324, "symmetry": "A″ (∥ b)", "relative_intensity": 9, "raman_active": true, "kinetic_energy": "S 63%, Li 32%"}, {"frequency_cm-1": 330, "symmetry": "A′ (⊥ b)", "relative_intensity": 56, "raman_active": true, "kinetic_energy": "Li 72%, S 24%"}, {"frequency_cm-1": 332, "symmetry": "A″ (∥ b)", "relative_intensity": 1, "raman_active": true, "kinetic_energy": "Li 82%, S 18%"}, {"frequency_cm-1": 332, "symmetry": "A′ (⊥ b)", "relative_intensity": 5, "raman_active": true, "kinetic_energy": "S 88%", "motion": "stretches Sn–S"}, {"frequency_cm-1": 334, "symmetry": "A′ (⊥ b)", "relative_intensity": 68, "raman_active": true, "kinetic_energy": "Li 58%, S 35%"}, {"frequency_cm-1": 340, "symmetry": "A′ (⊥ b)", "relative_intensity": 100, "raman_active": true, "kinetic_energy": "S 49%, Li 42%", "motion": "stretches Sn–S"}, {"frequency_cm-1": 343, "symmetry": "A′ (⊥ b)", "relative_intensity": 16, "raman_active": true, "kinetic_energy": "S 74%, Sn 15%", "motion": "stretches Sn–S"}, {"frequency_cm-1": 344, "symmetry": "A″ (∥ b)", "relative_intensity": 7, "raman_active": true, "kinetic_energy": "S 75%, Sn 20%", "motion": "stretches Sn–S"}, {"frequency_cm-1": 345, "symmetry": "A″ (∥ b)", "relative_intensity": 34, "raman_active": true, "kinetic_energy": "Li 77%, S 21%"}, {"frequency_cm-1": 345, "symmetry": "A′ (⊥ b)", "relative_intensity": 23, "raman_active": true, "kinetic_energy": "S 50%, Li 43%", "motion": "stretches Sn–S"}, {"frequency_cm-1": 346, "symmetry": "A″ (∥ b)", "relative_intensity": 44, "raman_active": true, "kinetic_energy": "S 72%, Sn 17%", "motion": "stretches Sn–S"}, {"frequency_cm-1": 347, "symmetry": "A′ (⊥ b)", "relative_intensity": 9, "raman_active": true, "kinetic_energy": "S 59%, Li 31%", "motion": "stretches Sn–S"}, {"frequency_cm-1": 348, "symmetry": "A″ (∥ b)", "relative_intensity": 27, "raman_active": true, "kinetic_energy": "Li 50%, S 45%"}, {"frequency_cm-1": 356, "symmetry": "A″ (∥ b)", "relative_intensity": 3, "raman_active": true, "kinetic_energy": "S 48%, Li 40%"}, {"frequency_cm-1": 357, "symmetry": "A′ (⊥ b)", "relative_intensity": 1, "raman_active": true, "kinetic_energy": "Li 74%, S 24%"}, {"frequency_cm-1": 360, "symmetry": "A″ (∥ b)", "relative_intensity": 45, "raman_active": true, "kinetic_energy": "Li 66%, S 28%"}, {"frequency_cm-1": 366, "symmetry": "A′ (⊥ b)", "relative_intensity": 61, "raman_active": true, "kinetic_energy": "Li 84%, S 15%"}, {"frequency_cm-1": 381, "symmetry": "A″ (∥ b)", "relative_intensity": 0, "raman_active": true, "kinetic_energy": "Li 69%, S 29%"}]}, "structure": {"cell": {"a": 6.451, "b": 6.847, "c": 10.274, "beta": 128.74}, "sites": [["Li", "2a", 0, 0.1607, 0], ["Li", "2a", 0.2514, 0.332, 0.7531], ["Mn", "2a", 0.7458, 0.3294, 0.2491], ["Sn", "2a", 0.4971, 0.1702, 0.5012], ["S", "2a", 0.1221, 0.1771, 0.4997], ["S", "2a", 0.3752, 0.3303, 0.2537], ["S", "2a", 0.6216, 0.1611, 1.0027], ["S", "2a", 0.8648, 0.3363, 0.7467]], "relaxed_in": "r²SCAN", "starting_structure": "a calculated one from the Materials Project"}, "ground_state": {"method": "r²SCAN", "program": "dft", "energy_above_hull_meV_per_atom": 0, "magnetic_order": "antiferromagnetic"}, "notes_on_the_results": {"notes": ["Those differ slightly, which adds to the error of any difference between the runs, and can by itself fail a check.", "The field's k-mesh was a little too coarse. So HSE06's response is corrected by half of the change that PBEsol+U shows from that mesh to a converged one, since HSE06's electronic permittivity changed by about that share in our tests. Uncorrected, the mean electronic permittivity is 4.34. In our tests HSE06's electronic permittivity was 5% below the measured one in MnO, and 7 to 25% below PBEsol+U's in four oxides.", "The Born charges, as means over directions and each element's atoms, are 1.05 for Li, 1.89 for Mn, 3.03 for Sn and −1.75 for S. A line's dipole needn't follow from the mean Born charges, since their principal values run from −2.35 to −1.30 for S.", "The remaining notes are on the crystal's structure and ground state.", "Without a U, the gap in r²SCAN of a compound with moments on an open d shell can be several times too narrow."]}, "run_times": {"this_property": ["r²SCAN finite-difference Γ-point phonons with their ground state (32 atoms, 3×3×3 k-mesh, spin-polarised): 38 min on 16 vCPUs (Intel Xeon).", "r²SCAN single point with Berry-phase polarisation, 49 runs (32 atoms, 3×3×3 k-mesh, spin-polarised): 28 to 73 s each on 16 vCPUs (Intel Xeon), summing to 43 min.", "HSE06 single point (32 atoms, 8 k-points, spin-polarised): 1.7 min on 16 vCPUs (Intel Xeon).", "HSE06 DFPT permittivity and Born charges with their ground state (32 atoms, 8 k-points, spin-polarised): 68 min on 32 vCPUs (Intel Xeon).", "PBEsol+U single point (32 atoms, 16 k-points, spin-polarised): 37 s on 4 vCPUs (AMD EPYC).", "PBEsol+U single point (32 atoms, 60 k-points, spin-polarised): 39 s on 16 vCPUs (Intel Xeon).", "PBEsol+U single point with band energies, 2 runs (32 atoms, 60 k-points, spin-polarised): 41 s (bands at 5 k-points) and 83 s (bands at 58 k-points) on 16 vCPUs (Intel Xeon).", "PBEsol+U DFPT permittivity and Born charges with their ground state (32 atoms, 8 k-points, spin-polarised): 5.5 min on 16 vCPUs (Intel Xeon).", "PBEsol+U DFPT permittivity and Born charges with their ground state (32 atoms, 3×3×3 k-mesh, further k-points of its own for the field's response, spin-polarised): 2.5 min on 16 vCPUs (Intel Xeon).", "Together these used 61 vCPU-hours."]}}